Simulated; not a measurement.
{"formula": "Pa5NpN6", "space_group": "C2/m", "property": "band gap", "method": {"name": "HSE06, without phonons or spin–orbit coupling", "program": "dft", "known_error": "In our tests HSE06 left no gap in two magnets that are measured to have one of about 1 eV or more."}, "notes": ["The calculation keeps the crystal's symmetry, so it could miss a gap that needs orbitals or charges to order, or atoms to pair.", "The remaining notes are on the crystal's structure and ground state.", "Few compounds of Pa have been made, so a missing competing phase is likelier than usual.", "A partly filled 5f shell has several states in r²SCAN, and a calculation can end in one that is up to 0.1 eV per atom above the lowest, with another gap and another ranking of the magnetic orders. In our tests, r²SCAN's volumes for metals with moments on uranium, plutonium or americium ran from 6% too small to 15% too large.", "The ground state's moments on neptunium are the spins alone, without the orbital moments that spin–orbit coupling brings. The real moments on neptunium, and their order, may be quite different, and in many such metals they vanish.", "DFT can miss strong correlation in the 5f bands of protactinium and neptunium, so the real states at the Fermi level may be quite different.", "r²SCAN can give a metal moments that are too large, or that the real one lacks, and can choose the wrong order."], "caution": "The crystal's structure or ground state is in some doubt; see the notes after the results.", "structure": {"cell": {"a": 6.051, "b": 10.482, "c": 6.05, "beta": 109.5}, "sites": [["Pa", "2a", 0, 0, 0], ["Pa", "4g", 0, 0.335, 0], ["Pa", "4h", 0, 0.1669, 0.5], ["Np", "2d", 0, 0.5, 0.5], ["N", "4i", 0.2458, 0, 0.751], ["N", "8j", 0.2464, 0.1688, 0.2465]], "relaxed_in": "r²SCAN", "starting_structure": "a calculated one from the Alexandria database"}, "values": {"band_gap_eV": 0.0}, "ground_state": {"method": "r²SCAN", "program": "dft", "energy_above_hull_meV_per_atom": 0, "band_gap_eV": 0.0, "band_gap_with_spin_orbit_eV": 0.0, "magnetic_order": "antiferromagnetic", "kind_of_order_is_decided_in_this_method": false}, "notes_on_the_results": {"notes": ["The remaining notes are on the crystal's structure and ground state.", "The magnetic order is undecided, since the lowest states are too close to rank with confidence."]}, "run_times": {"this_property": ["HSE06 single point with band energies, 2 runs (24 atoms, 54 k-points, bands at 13 k-points, spin-polarised): 12 to 21 min each on 32 vCPUs (AMD EPYC).", "PBEsol+U single point, 3 runs (24 atoms, 8 k-points, spin-polarised): 23 to 41 s each on 4 vCPUs (AMD EPYC), summing to 95 s.", "PBEsol+U search for the lowest filling of the orbitals (24 atoms, 8 k-points, spin-polarised, light settings): 2.4 min on 4 vCPUs (AMD EPYC).", "HSE06 single point with band energies, with its SCF unconverged, 2 runs (24 atoms, 54 k-points, bands at 13 k-points, spin-polarised): 5.1 to 9.4 min each on 32 vCPUs (AMD EPYC).", "Together these used 25 vCPU-hours."]}}